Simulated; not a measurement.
{"formula": "Y3Ni2Si2", "space_group": "Immm", "property": "optical response and colour of a metal", "method": {"name": "r²SCAN", "program": "dft", "known_error": "In our tests on 21 metals, its reflectance near 633 nm missed the measured one by 4 percentage points in the median, but by 19 to 28 in copper, TiN and AuAl₂, and in an earlier test by 38 in VN."}, "notes": ["The spectrum is that of independent particles, without local fields or spin–orbit coupling. The free electrons' damping isn't calculated, but taken as 0.1 eV. The transitions between bands are smeared by 0.1 eV, and their lifetimes, which would smooth peaks and dips, are left out.", "A reflectance is a flat surface's at normal incidence, and the colour is that of its mirror reflection in daylight. They and ε are means over polarisations. The film is free-standing and has that mean ε, and the sunlight is AM1.5G. The sphere is far smaller than the wavelength, and a value for a range is a mean over photon energy.", "The lowest plasmon is taken as the first energy at which ε₁ rises through zero with an ε₂ under 2, or under 5 if that zero is sharp. The strongest peak of energy loss can lie far higher. Over 8 eV ε₁ often grazes zero, so the plasmon can be many eV wide, and another zero could have counted. Its energy hasn't been tested against measurement."], "structure": {"cell": {"a": 4.054, "b": 4.139, "c": 16.788}, "sites": [["Y", "2a", 0, 0, 0], ["Y", "4j", 0.5, 0, 0.1802], ["Ni", "4i", 0, 0, 0.431], ["Si", "4j", 0.5, 0, 0.3635]], "relaxed_in": "r²SCAN", "starting_structure": "a calculated one from the Materials Project"}, "values": {"unscreened_plasma_energy_of_free_electrons_eV": 2.88, "least_unscreened_plasma_energy_over_polarisations_eV": 2.18, "polarisation_of_plasmon_and_onset": "along a", "lowest_plasmon_eV": 14.73, "interband_onset_eV": null, "reflectance_percent": {"450 nm": 38, "550 nm": 51, "633 nm": 54, "650 nm": 55}, "permittivity_at_633_nm": {"ε1": -3.8, "ε2": 14}, "interband_ε2": {"0.5 eV": 43, "0.75 eV": 43, "1 eV": 41, "1.25 eV": 26, "1.5 eV": 26, "2 eV": 14, "3 eV": 8.0, "5 eV": 7.7}, "plasmonic_quality_−ε1/ε2_at_633_nm": 0.28, "colour_CIELAB": {"L*": 76, "a*": 0, "b*": 13, "C*": 13}, "sunlight_absorbed_by_an_opaque_piece_percent": 44, "daylight_through_a_10_nm_film_percent": 37, "width_of_hyperbolic_range_eV": 0.0, "absorption_of_a_small_sphere_in_water_um2_per_um3": {"400 to 700 nm": 24, "700 to 1350 nm": 5.6}, "mean_interband_ε2_from_800_to_2500_nm": 36}, "ground_state": {"method": "r²SCAN", "program": "dft", "energy_above_hull_meV_per_atom": 32, "magnetic_order": "none"}, "notes_on_the_results": {"notes": ["The free electrons' plasma energy is 2.88 eV (3.8 along a, 2.5 along b and 2.2 along c). The plasmon is given for light polarised along a, where the crystal conducts best. That polarisation's ε₁ first rises through zero at 0.77 eV, but with an ε₂ of 46 that is too damped to count as a plasmon. The lowest zero that is sharp, or has little loss, is the plasmon at 14.73 eV.", "For light polarised along a, the ε₂ of the transitions between bands is already over 1 at 0.3 eV, the lowest energy that is looked at, so no onset is given. A clear window, in which it stays under 1 just above the plasmon, is looked for only where the plasmon lies under 5 eV.", "At 633 nm, by axis, ε is −3.4 + 14i along a, −0.38 + 13i along b and −7.7 + 14i along c. Depending on the polarisation, it reflects 53% along a, 48% along b and 61% along c, a contrast of 14 points by the unrounded values.", "The absorption of a small sphere of it in water has no strong, clear peak between 0.5 and 5 eV, but rises to 54 μm² per μm³ by 5 eV. The sphere's plasmon needs ε₁ near −3.5 and a small ε₂.", "From 2.02 eV to 2.84 eV, ε₁ is negative for one polarisation and positive for another, and that is the widest of several such stretches. But to count as hyperbolic it has to be larger in size than ε₂ in both, and no such range is 0.05 eV wide. Within that stretch it comes nearest at 2.75 eV, where ε is 1.9 + 7.8i along a, 0.09 + 9.4i along b and −1.6 + 6.2i along c."]}, "run_times": {"this_property": ["r²SCAN single point with independent-particle optics (7 atoms, 512 k-points, 107 bands, k·p interpolation between the k-points): 2.3 min on 4 vCPUs (Intel Xeon)."]}}